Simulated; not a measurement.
{"material": "amorphous SiO₂/largely crystalline HfO₂ with an oxide layer of 50% Ba and 50% Bi", "family": "dipole layers between amorphous silica and largely crystalline hafnia", "design": {"dopant": "Ba", "codopant": "Bi", "share": 50}, "added_cations_1e14_per_cm2": {"Ba": 3.63, "Bi": 3.63}, "method": "Learned potentials made this structure. NEP89 quenched the two films, and PET-MAD relaxed them, and then, with every mass set to 25 u, melted the middle of the stack at 5000 K, held it at 3200 K for 4.5 ps, cooled it to 1400 K in 9 ps and then to 100 K, and relaxed it. r²SCAN at 500 eV (PAW, Γ point, dipole correction) then relaxed it for up to 12 steps, towards 0.12 eV/Å. Atoms tagged 0 stayed where the potentials put them, and those tagged 2 moved as one body. The undoped stacks' and crystalline oxides' values were calculated beforehand in the DFT code, with the same PAW files. A threshold shift is the vacuum step of a blank, which is the same stack with a layer of HfO₂, less this stack's.", "check_against_measurements": "This method missed its check: for six elements, differences between mean shifts were 0.32 V off, where 0.25 was allowed and predicting no change gives 0.44. That supports a large change's direction, and not its size. The other quantities are unchecked. No measured shift was compared for Ba. No measured shift was compared for Bi.", "limits": "There is no silicon channel, gate metal or fixed charge, and the layer was put at the interface by hand. The potentials have no explicit long-range electrostatics. PET-MAD's energies favour large dipoles more than r²SCAN's do, so it probably exaggerates differences between layers. The slab's free faces can set its gap. The melt's height is fixed by an assumed volume for each oxide, which the added thickness mostly repeats.", "note": "This is one small glass. Its step scatters from glass to glass by 0.6 to 1.2 V, depending on the layer, so only the mean of many is a prediction. A state's shares are as the DFT code divides it among the atoms, and another division would give other shares.", "zero_of_the_shifts": "The blank only adds HfO₂ to HfO₂, which should shift nothing, yet its vacuum step lies 0.26 ± 0.05 V from that of the stack with no layer, for an unknown cause. So the zero of these shifts is unsure by about that much, and those from the blank were mostly more negative than the measured ones.", "threshold_shift_of_all_cells_V": {"mean": -1.156, "standard_error": 0.077, "cells": 127, "mean_from_the_stack_with_no_layer": -0.893}, "r2SCAN": {"vacuum_step_hafnia_less_silica_eV": -0.888, "slab_gap_eV": 2.968, "highest_filled_state_shares": {"O": 0.94, "Si": 0.06, "Hf": 0.0, "Ba": 0.01, "Bi": 0.0}, "lowest_empty_state_shares": {"O": 0.42, "Si": 0.01, "Hf": 0.05, "Ba": 0.01, "Bi": 0.51}, "threshold_shift_V": -0.167, "largest_force_left_eV_per_angstrom": 0.095, "dopants": {"Ba": {"effective_coordination_number": 5.83, "oxygen_bond_angstrom": 2.7, "share_of_its_oxygens_on_Si": 0.55, "share_of_its_oxygens_on_Hf": 0.5}, "Bi": {"effective_coordination_number": 3.82, "oxygen_bond_angstrom": 2.186, "share_of_its_oxygens_on_Si": 0.19, "share_of_its_oxygens_on_Hf": 0.88}}, "Si_O_Si_bridges": 44, "oxygens_on_one_Si": 8, "O_O_bonds": 0}, "structure_from_the_learned_potentials": {"cell_angstrom": [10.5, 10.5, 30.0], "elements": "O Si O O O Si Si Si Si O O Si O O Si O O Si O O O Si O O O O O Si Si Si O O O O O Si O Si O Si O O O Si Si O O O Si Si O O Si O Si O O O O O O Si O O Si O O O O O O Si Hf O O Hf O Hf O Hf O O Hf O Hf O O O O O Hf Hf Hf O O Hf O O O Hf O Hf O Hf O O O O Hf Hf Hf Hf O Hf O O O Hf O O O O O Hf O Hf O O O O Hf O O O O Hf O O O O O Hf O O O Ba Ba Ba O O O O Bi O O Ba O O Bi Bi O Bi", "tags": "000101101000011110101101111000110100010111000001100111101000011001010111222211211122221111112221221122221111221112222112212122111112211121222211111111111111111111", "positions_angstrom": [[9.705, 2.914, 5.439], [5.353, 4.503, 6.85], [2.316, 9.972, 5.964], [5.376, 10.278, 10.333], [0.91, 6.389, 7.78], [9.536, 6.162, 12.146], [5.497, 0.116, 11.93], [0.956, 6.766, 6.181], [1.86, 6.926, 13.23], [6.154, 0.969, 8.046], [7.594, 1.298, 5.877], [10.492, 2.656, 8.59], [0.578, 3.699, 7.494], [7.218, 8.452, 10.625], [4.834, 2.753, 10.947], [1.594, 7.502, 10.017], [2.323, 9.96, 10.19], [9.18, 1.547, 6.216], [6.897, 8.729, 14.306], [6.654, 5.392, 6.471], [1.771, 3.192, 11.873], [2.011, 8.637, 11.11], [1.204, 1.643, 8.968], [1.085, 9.359, 12.25], [8.231, 0.501, 14.814], [5.038, 1.689, 12.129], [10.28, 4.712, 11.959], [7.882, 5.614, 7.476], [3.874, 9.891, 6.501], [2.011, 6.292, 8.966], [0.29, 6.977, 12.8], [6.469, 6.079, 10.223], [5.508, 2.968, 6.333], [2.087, 7.535, 14.687], [10.183, 0.298, 5.866], [0.75, 9.684, 6.429], [4.953, 0.424, 5.798], [7.734, 7.211, 9.858], [9.308, 1.839, 7.814], [2.937, 3.924, 12.773], [10.229, 10.455, 10.414], [6.316, 3.404, 10.602], [0.666, 5.363, 5.357], [6.073, 1.426, 6.48], [3.725, 6.947, 6.663], [9.153, 5.271, 6.632], [5.13, 4.514, 8.471], [1.773, 4.952, 9.882], [0.812, 4.068, 10.898], [10.303, 4.247, 6.173], [4.221, 5.457, 6.206], [10.16, 3.324, 10.004], [1.018, 0.078, 9.396], [9.16, 9.36, 12.89], [6.345, 4.629, 9.545], [3.804, 10.355, 8.065], [10.208, 1.2, 12.805], [2.442, 7.147, 5.727], [4.506, 8.368, 6.426], [0.769, 9.697, 8.063], [0.193, 8.203, 5.964], [7.8, 9.852, 13.653], [7.041, 0.271, 12.499], [7.91, 7.113, 8.127], [4.909, 0.551, 9.014], [2.87, 7.681, 12.14], [7.689, 4.542, 8.697], [4.292, 1.983, 9.629], [3.37, 6.848, 8.259], [4.655, 9.655, 12.84], [9.088, 6.602, 10.628], [10.258, 10.292, 12.064], [0.931, 6.516, 24.204], [0.922, 2.514, 22.636], [0.93, 5.039, 22.82], [4.429, 1.262, 24.216], [8.215, 8.948, 18.96], [4.295, 7.701, 20.549], [2.68, 5.365, 24.636], [0.855, 7.503, 20.6], [1.173, 4.161, 18.512], [0.642, 8.48, 18.785], [6.178, 3.925, 23.11], [6.181, 0.114, 24.643], [0.927, 1.259, 24.216], [7.927, 10.292, 22.822], [6.223, 8.518, 20.887], [9.313, 1.077, 19.964], [4.796, 6.173, 19.413], [8.291, 5.85, 13.116], [9.921, 10.193, 18.717], [1.264, 7.652, 16.495], [7.929, 6.515, 24.207], [4.425, 7.762, 22.629], [0.929, 10.294, 22.815], [7.482, 2.009, 16.741], [2.677, 2.556, 24.59], [7.924, 2.515, 22.63], [0.249, 5.938, 16.302], [4.737, 3.999, 15.64], [6.181, 7.805, 24.584], [7.928, 1.263, 24.214], [4.43, 10.29, 22.827], [2.679, 3.923, 23.114], [2.66, 8.994, 20.853], [7.448, 6.174, 19.34], [8.308, 3.472, 15.472], [3.442, 3.269, 14.14], [6.178, 9.177, 23.112], [9.678, 9.18, 23.1], [8.234, 7.512, 20.507], [6.462, 9.881, 19.156], [3.056, 4.704, 16.635], [4.429, 6.51, 24.211], [2.672, 7.808, 24.581], [9.671, 2.559, 24.592], [7.924, 7.765, 22.622], [6.202, 4.706, 18.976], [10.249, 9.059, 16.438], [9.68, 5.37, 24.634], [4.428, 5.039, 22.821], [6.518, 0.869, 20.384], [9.679, 7.81, 24.571], [2.509, 9.36, 18.574], [4.425, 2.511, 22.631], [2.677, 9.176, 23.106], [7.459, 2.971, 18.526], [2.538, 7.106, 18.012], [5.86, 5.062, 14.354], [6.336, 3.753, 20.88], [2.98, 5.12, 19.02], [9.68, 0.115, 24.632], [6.179, 5.363, 24.635], [9.512, 3.628, 20.985], [9.382, 1.059, 17.202], [7.888, 2.412, 20.513], [2.674, 0.113, 24.635], [9.841, 6.346, 20.574], [7.928, 5.042, 22.819], [0.931, 7.764, 22.618], [6.176, 2.556, 24.585], [9.677, 3.927, 23.115], [2.57, 3.83, 20.852], [6.14, 4.869, 16.936], [1.388, 0.476, 18.866], [4.751, 10.158, 15.357], [4.122, 1.782, 20.286], [5.685, 7.209, 12.502], [2.414, 5.404, 13.165], [4.378, 3.717, 18.73], [9.797, 8.95, 20.997], [6.533, 0.31, 17.432], [1.073, 4.074, 16.406], [5.664, 2.264, 15.839], [4.517, 9.237, 19.025], [8.258, 2.845, 12.776], [2.549, 9.458, 16.649], [4.104, 4.042, 11.61], [10.311, 0.359, 15.381], [7.68, 5.53, 15.396], [2.587, 6.434, 20.609], [0.76, 2.708, 20.235]]}, "structure_after_r2SCAN": {"cell_angstrom": [10.5, 10.5, 30.0], "elements": "O Si O O O Si Si Si Si O O Si O O Si O O Si O O O Si O O O O O Si Si Si O O O O O Si O Si O Si O O O Si Si O O O Si Si O O Si O Si O O O O O O Si O O Si O O O O O O Si Hf O O Hf O Hf O Hf O O Hf O Hf O O O O O Hf Hf Hf O O Hf O O O Hf O Hf O Hf O O O O Hf Hf Hf Hf O Hf O O O Hf O O O O O Hf O Hf O O O O Hf O O O O Hf O O O O O Hf O O O Ba Ba Ba O O O O Bi O O Ba O O Bi Bi O Bi", "tags": "000101101000011110101101111000110100010111000001100111101000011001010111222211211122221111112221221122221111221112222112212122111112211121222211111111111111111111", "positions_angstrom": [[9.705, 2.914, 5.439], [5.353, 4.503, 6.85], [2.316, 9.972, 5.964], [5.378, 10.273, 10.319], [0.91, 6.389, 7.78], [9.55, 6.203, 12.057], [5.478, 0.132, 11.904], [0.956, 6.766, 6.181], [1.863, 6.913, 13.171], [6.154, 0.969, 8.046], [7.594, 1.298, 5.877], [10.492, 2.656, 8.59], [0.578, 3.699, 7.494], [7.236, 8.478, 10.597], [4.808, 2.758, 10.914], [1.575, 7.504, 9.999], [2.327, 9.962, 10.176], [9.18, 1.547, 6.216], [6.919, 8.807, 14.292], [6.654, 5.392, 6.471], [1.739, 3.152, 11.84], [2.004, 8.638, 11.086], [1.204, 1.643, 8.968], [1.076, 9.369, 12.217], [8.314, 0.608, 14.681], [4.997, 1.697, 12.097], [10.279, 4.739, 11.922], [7.882, 5.614, 7.476], [3.874, 9.891, 6.501], [2.011, 6.292, 8.966], [0.295, 7.004, 12.739], [6.486, 6.094, 10.212], [5.508, 2.968, 6.333], [2.115, 7.49, 14.624], [10.183, 0.298, 5.866], [0.75, 9.684, 6.429], [4.953, 0.424, 5.798], [7.746, 7.235, 9.831], [9.308, 1.839, 7.814], [2.909, 3.902, 12.724], [10.213, 10.439, 10.358], [6.292, 3.413, 10.588], [0.666, 5.363, 5.357], [6.073, 1.426, 6.48], [3.725, 6.947, 6.663], [9.153, 5.271, 6.632], [5.13, 4.514, 8.471], [1.771, 4.943, 9.866], [0.804, 4.067, 10.877], [10.303, 4.247, 6.173], [4.221, 5.457, 6.206], [10.139, 3.319, 9.997], [1.027, 0.079, 9.381], [9.13, 9.371, 12.803], [6.344, 4.646, 9.541], [3.804, 10.355, 8.065], [10.219, 1.19, 12.733], [2.442, 7.147, 5.727], [4.506, 8.368, 6.426], [0.769, 9.697, 8.063], [0.193, 8.203, 5.964], [7.816, 9.91, 13.607], [7.014, 0.312, 12.469], [7.91, 7.113, 8.127], [4.909, 0.551, 9.014], [2.875, 7.684, 12.098], [7.689, 4.542, 8.697], [4.278, 1.983, 9.599], [3.37, 6.848, 8.259], [4.632, 9.662, 12.796], [9.132, 6.637, 10.538], [10.241, 10.276, 11.993], [1.108, 6.526, 23.869], [1.099, 2.524, 22.301], [1.107, 5.05, 22.486], [4.606, 1.272, 23.882], [8.367, 8.986, 18.647], [4.448, 7.717, 20.224], [2.857, 5.376, 24.302], [1.066, 7.496, 20.235], [1.283, 4.185, 18.296], [0.719, 8.59, 18.456], [6.355, 3.936, 22.775], [6.358, 0.124, 24.308], [1.104, 1.269, 23.881], [8.104, 10.303, 22.487], [6.386, 8.536, 20.557], [9.465, 1.103, 19.686], [4.928, 6.183, 19.104], [8.266, 5.92, 12.97], [10.033, 10.256, 18.384], [1.251, 7.715, 16.4], [8.106, 6.525, 23.872], [4.602, 7.773, 22.294], [1.106, 10.304, 22.48], [7.62, 2.052, 16.455], [2.854, 2.566, 24.256], [8.101, 2.526, 22.296], [0.244, 6.004, 16.195], [4.808, 4.076, 15.526], [6.358, 7.816, 24.249], [8.105, 1.274, 23.88], [4.607, 10.301, 22.493], [2.856, 3.934, 22.78], [2.816, 9.03, 20.517], [7.594, 6.211, 19.042], [8.399, 3.57, 15.222], [3.42, 3.274, 14.098], [6.355, 9.187, 22.777], [9.855, 9.19, 22.766], [8.428, 7.54, 20.184], [6.61, 9.898, 18.864], [3.115, 4.885, 16.458], [4.606, 6.52, 23.877], [2.849, 7.818, 24.247], [9.848, 2.57, 24.258], [8.101, 7.775, 22.287], [6.347, 4.741, 18.726], [10.302, 9.175, 16.173], [9.857, 5.381, 24.3], [4.605, 5.049, 22.486], [6.681, 0.895, 20.081], [9.856, 7.821, 24.237], [2.637, 9.436, 18.343], [4.602, 2.522, 22.296], [2.854, 9.187, 22.772], [7.613, 3.033, 18.235], [2.518, 7.166, 18.035], [5.87, 5.118, 14.194], [6.477, 3.768, 20.582], [3.113, 5.114, 18.834], [9.857, 0.126, 24.297], [6.356, 5.374, 24.3], [9.685, 3.646, 20.652], [9.555, 1.215, 16.934], [8.049, 2.435, 20.197], [2.851, 0.124, 24.3], [10.039, 6.37, 20.187], [8.105, 5.053, 22.484], [1.108, 7.775, 22.283], [6.353, 2.567, 24.251], [9.854, 3.938, 22.781], [2.759, 3.827, 20.532], [6.248, 4.97, 16.71], [1.516, 0.546, 18.536], [4.803, 10.285, 15.254], [4.293, 1.801, 19.961], [5.682, 7.24, 12.475], [2.362, 5.379, 13.081], [4.517, 3.72, 18.374], [9.994, 8.95, 20.67], [6.69, 0.374, 17.172], [1.154, 4.168, 16.203], [5.769, 2.348, 15.622], [4.672, 9.281, 18.685], [8.217, 2.889, 12.653], [2.629, 9.432, 16.416], [4.06, 4.042, 11.553], [10.476, 0.478, 15.127], [7.756, 5.619, 15.217], [2.805, 6.424, 20.487], [0.913, 2.67, 19.946]]}, "run_times": ["melt and quench of 2 cells with the learned potential PET-MAD, 64 runs (162 atoms): 2,281 to 5,493 s each on 4 vCPUs (AMD EPYC, Intel Xeon).", "r²SCAN relaxation, 128 runs (162 atoms): 98 to 1,058 s each on 16 vCPUs (AMD EPYC, Intel Xeon).", "HSE06 single point, 4 runs (162 atoms): 398 to 1,083 s each on 16 vCPUs (AMD EPYC, Intel Xeon)."]}